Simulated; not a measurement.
{"formula": "RbCeMnSe3", "space_group": "Cmcm", "property": "electric field gradients and quadrupole couplings", "method": {"name": "r²SCAN+rVV10", "program": "dft", "known_error": "In our tests on 74 crystals, none a known magnet or with a U, 83 quadrupole couplings lay typically 10% from the measured ones, but small ones can be far off, and in four salts with nearly degenerate d orbitals Fe's Mössbauer splittings were mostly 1.6 to 3 times too large."}, "notes": ["The gradients are for atoms at rest. Vzz is the tensor's principal value of largest size. A coupling is the size of eQVzz/h, for the isotope's tabulated quadrupole moment Q (Stone, IAEA, INDC(NDS)-0833, 2021). A site's number counts its element's sites in the structure's order.", "Spin–orbit coupling is left out, which can move the gradients at and beside Ce. In our tests it moved some heavy elements' by next to nothing, and Bi's in Bi₂Se₃ by over half.", "The gradients are those of the magnetic state, whose order, uneven filling of the orbitals or slight distortion can give a site a gradient or an asymmetry that the structure's symmetry forbids. Where it makes a site's atoms differ, the largest is given. An NQR line leaves out the hyperfine field of that order, which would split it.", "The remaining notes are on the crystal's structure and ground state.", "r²SCAN leaves the 4f electron of trivalent Ce at the Fermi level, which can make an insulator a metal. A partly filled 4f shell has several states in r²SCAN, and a calculation can end in one that is up to 0.1 eV per atom above the lowest.", "r²SCAN+rVV10 can choose the wrong magnetic order, or give one to a crystal that really has none."], "caution": "The crystal's structure or ground state is in some doubt; see the notes after the results.", "structure": {"cell": {"a": 4.314, "b": 14.821, "c": 11.441}, "sites": [["Rb", "4c", 0, 0.2572, 0.25], ["Ce", "4a", 0, 0, 0], ["Mn", "4c", 0, 0.5375, 0.25], ["Se", "4c", 0, 0.9408, 0.25], ["Se", "8f", 0, 0.372, 0.567]], "relaxed_in": "r²SCAN+rVV10", "starting_structure": "a calculated one from the Alexandria database"}, "values": {"sites": {"Rb": {"Vzz_1e21_V_per_m2": -0.41, "asymmetry": 0.53, "isotope": "87Rb", "quadrupole_coupling_size_MHz": 1.32, "highest_NQR_line_MHz": 0.691}, "Ce": {"Vzz_1e21_V_per_m2": null}, "Mn": {"Vzz_1e21_V_per_m2": -3.43, "asymmetry": 0.22, "Vzz_axis": "along c", "isotope": "55Mn", "quadrupole_coupling_size_MHz": 27.4, "highest_NQR_line_MHz": 8.13}, "Se1": {"Vzz_1e21_V_per_m2": 7.74, "asymmetry": 0.56}, "Se2": {"Vzz_1e21_V_per_m2": 8.06, "asymmetry": 0.15}}}, "ground_state": {"method": "r²SCAN+rVV10", "program": "dft", "energy_above_hull_meV_per_atom": 15, "magnetic_order": "antiferromagnetic"}, "notes_on_the_results": {"notes": ["In 10²¹ V/m², Vzz comes out as +6.57 (asymmetry 0.46) at Ce. That isn't given as a value, since the f shell may be partly filled, and this calculation can't be relied on for which of its orbitals are filled.", "By Löwdin's projections, Mn's d orbitals hold 5.39 electrons, and dxy + dx²−y² − (dxz + dyz)/2 − dz² is −0.03, with z along the axis of Vzz. These counts move charge from anions to cations, so they compare only between sites with like neighbours, and to about 0.03 electron. A positive imbalance makes Vzz more positive, but uneven p orbitals, which aren't counted, often outweigh it.", "The remaining notes are on the crystal's structure and ground state.", "Beside the open 4f shell of trivalent Ce, the gap in r²SCAN+rVV10 usually opens at the 4f levels, and one of this size was typically a third of HSE06's in our tests."]}, "run_times": {"this_property": ["r²SCAN+rVV10 single point with electric field gradients (24 atoms, 60 k-points, spin-polarised): 3.4 min on 16 vCPUs (Intel Xeon).", "r²SCAN+rVV10 single point (24 atoms, 60 k-points, spin-polarised): 3.6 min on 16 vCPUs (Intel Xeon).", "Together these used 1.8 vCPU-hours."]}}